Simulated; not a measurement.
{"formula": "Hf2TiNi2", "space_group": "Immm", "property": "plasma frequency and Fermi velocity", "method": {"name": "r²SCAN", "program": "The DFT code and BoltzTraP2 26.3.1", "known_error": "In our tests on 28 metals, its plasma frequencies missed the measured ones by 13% in the median and were mostly too high, most of all in the magnets Fe and FeSn, at 1.7 and 2.6 times the measured."}, "notes": ["BoltzTraP2 interpolated the bands from 998 irreducible k-points. The sums over the Fermi surface are at 300 K, without spin–orbit coupling. The plasma frequency is Drude's, unscreened. All electrons are taken to have one mean free path λ, which isn't calculated. Correlations that make electrons heavier are left out."], "values": {"plasma_frequency_eV": 3.7, "rms_fermi_velocity_1e5_m_per_s": 3.02, "resistivity_times_mean_free_path_1e-16_ohm_m2": 11.3, "lowest_plasma_frequency_eV": 2.61, "highest_plasma_frequency_eV": 4.37, "resistivity_times_mean_free_path_along_best_axis_1e-16_ohm_m2": 8.53, "resistivity_times_mean_free_path_along_worst_axis_1e-16_ohm_m2": 20.9}, "structure": {"cell": {"a": 3.321, "b": 5.766, "c": 8.565}, "sites": [["Hf", "4i", 0, 0, 0.2966], ["Ti", "2b", 0, 0.5, 0.5], ["Ni", "4g", 0, 0.2911, 0]], "relaxed_in": "r²SCAN", "starting_structure": "a calculated one from the Alexandria database"}, "ground_state": {"method": "r²SCAN", "program": "dft", "energy_above_hull_meV_per_atom": 73, "magnetic_order": "none"}, "notes_on_the_results": {"notes": ["The plasma frequency is 4.37 eV along a, 3.90 along b and 2.61 along c, with a root mean square of 3.70. On their own k-mesh, these sums have 0.95 states per eV and atom at the Fermi level.", "The resistivity times λ is 8.53 × 10⁻¹⁶ Ω m² along a, 10.1 along b and 20.9 along c, with a harmonic mean of 11.3."]}, "run_times": {"this_property": ["r²SCAN single point with band energies, 4 runs (5 atoms, 576 k-points): from 19 s (bands at 381 k-points) to 32 s (bands at 320 k-points) on 4 vCPUs, summing to 1.7 min.", "r²SCAN single point with band energies (5 atoms, 576 k-points, bands at 998 k-points): 7 s on 16 vCPUs (AMD EPYC).", "BoltzTraP2, band interpolation and Boltzmann transport, 3 runs (5 atoms, 6 bands): from 4 s (144 irreducible k-points) to 7 s (998 irreducible k-points) on 4 vCPUs (Intel Xeon), summing to 15 s.", "Together these used 9.7 vCPU-minutes."]}}